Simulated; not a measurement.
{"material": "amorphous La₀.₆Ga₀.₄O₁.₅ on Si", "family": "amorphous insulators on silicon, germanium and other cubic channels", "design": {"channel": "Si", "host": "La", "guest": "Ga", "share": 0.4, "nitrogen": 0}, "what": "one periodic stack of amorphous La₀.₆Ga₀.₄O₁.₅ and Si(001), with two interfaces", "formula": "Ga18La26O82Si88", "method": "A stack is periodic, with two abrupt interfaces on Si(001), and has no native oxide, interlayer, hydrogen or fixed charge. The insulator has just enough extra anions to take the electrons of the faces' cut bonds. The insulator was melted and quenched between the faces by the learned potential PET-MAD, with every mass set to 25 u, under restraints that keep the channel whole, its back bonds free of anions, the anions apart and the film unpolarised. Then r²SCAN relaxed it for up to about eight steps at one k-point, with the channel's inner planes held, and lined up the two sides by the potentials at their atoms. The insulator's edges are medians over 6 cells of the glass alone, which PET-MAD quenched and r²SCAN relaxed. They are from PBE0 with 1/ε∞ of exact exchange, in one snapshot of PET-MAD's zero-point and 300 K vibrations. The channel's edges are HSE06's at r²SCAN's lattice, with the valence edge raised as spin–orbit coupling raises r²SCAN's. The code is our DFT code, but for the channel's lattice and spin–orbit shift and the glass's ε∞, which are VASP's.", "check_against_measurements": {"summary": "This method failed its check, against internal photoemission from one group on 12 channels and photoemission from seven groups on silicon. Between channels, a change in the insulator's conduction edge over the channel's valence edge was 0.68 eV off (root mean square), where 0.5 was allowed and predicting no change gives 0.70. A change of insulator was 0.69 eV off for electrons, against 0.64, and 0.87 for holes, against 0.92. Without silica, both were about twice as far off as predicting no change. Against internal photoemission, the conduction edges of insulators other than silica lay 0.5 eV too low on silicon, on average, and 0.5 eV too high on germanium. Barriers for holes were 0.7 eV too high on average, and Al₂O₃'s and HfO₂'s on silicon 0.9 to 2.3 eV too high. Nine of the alloy channels weren't compared, SiGe among them. The channel's gap, which the barrier for electrons subtracts, is unchecked, as are the density, the permittivity and the bonds.", "properties": {}}, "caveats": ["The potential feels no long-range field, and it sets where the ions near the interface end up, and so the interface's dipole. Melting eight pairs again in r²SCAN moved their mean barriers by up to 0.7 eV, and the standard errors leave that out.", "A stack has a gap if r²SCAN gives it over 0.3 eV at its one k-point. The others are averaged in, and the mean is unsound if they are the majority.", "By our own rule, a cell is partly crystallised if its cations' strongest Bragg peak is over half a perfect crystal's. Glassy ones have 0.15 to 0.4 of it, and some lie between.", "The hybrid's gaps of these glasses can miss those of real films by about 2 eV either way. Silica's is 9.9 eV against a measured 8.9 (Afanas'ev and Stesmans, 2000)."], "against_photoemission": "This very pair wasn't compared. In the check's AlLaO₃ on Si, the insulator's conduction edge over the channel's valence edge is within 0.1 eV of one group's measured value, and the barrier for holes is 0.36 eV above what follows from that group's gap of the insulator. In the check's LaLuO₃ on Si, the insulator's conduction edge over the channel's valence edge is 0.12 eV below one group's measured value, and the barrier for holes is 0.21 eV above what follows from that group's gap of the insulator. In the check's LaScO₃ on Si, the insulator's conduction edge over the channel's valence edge is 0.18 eV below one group's measured value, and the barrier for holes is within 0.1 eV of what follows from that group's gap of the insulator. This design may miss by another amount.", "this_stack": {"electron_barrier_ev": 0.912, "hole_barrier_ev": 3.331, "r2scan_gap_at_one_k_point_ev": 1.192}, "mean_of_all_stacks": {"electron_barrier_ev": 1.257, "hole_barrier_ev": 2.986, "percent_with_a_gap": 100.0}, "partly_crystallised": false, "strongest_bragg_peak_of_the_cations": 0.311, "mean_atom_of_the_channel_faces": {"bonds_to_insulator_anions": 2.0, "bonds_to_insulator_cations": 0.0, "bonds_along_the_face": 0.0, "share_with_under_four_bonds": 0.0}, "largest_force_left_ev_angstrom": 0.108, "quench_ps": 13.8, "structure_from_learned_potential": {"lattice_angstrom": [[10.88, 0.0, 0.0], [0.0, 10.88, 0.0], [0.0, 0.0, 32.233]], "sites_fractional": [["Si", 0.998, 0.9603, 0.4248], ["Si", 0.2703, 0.2713, 0.4235], ["Si", 0.9713, 0.4957, 0.4249], ["Si", 0.2915, 0.7691, 0.4214], ["Si", 0.4819, 0.0036, 0.4234], ["Si", 0.7713, 0.2764, 0.4265], ["Si", 0.4899, 0.4694, 0.4209], ["Si", 0.7656, 0.7744, 0.4222], ["Si", 0.1251, 0.3862, 0.3842], ["Si", 0.3718, 0.1322, 0.3785], ["Si", 0.134, 0.8629, 0.38], ["Si", 0.3903, 0.6236, 0.3798], ["Si", 0.6297, 0.3662, 0.3791], ["Si", 0.8853, 0.1231, 0.3864], ["Si", 0.6272, 0.8896, 0.3824], ["Si", 0.8655, 0.6267, 0.3796], ["Si", 0.0046, 0.2521, 0.3409], ["Si", 0.2487, 0.0003, 0.3379], ["Si", 0.9997, 0.746, 0.338], ["Si", 0.2515, 0.5041, 0.339], ["Si", 0.5015, 0.2481, 0.3365], ["Si", 0.7558, 0.0079, 0.3397], ["Si", 0.5088, 0.7559, 0.3383], ["Si", 0.7468, 0.4994, 0.3372], ["Si", 0.125, 0.125, 0.2953], ["Si", 0.375, 0.375, 0.2953], ["Si", 0.125, 0.625, 0.2953], ["Si", 0.375, 0.875, 0.2953], ["Si", 0.625, 0.125, 0.2953], ["Si", 0.875, 0.375, 0.2953], ["Si", 0.625, 0.625, 0.2953], ["Si", 0.875, 0.875, 0.2953], ["Si", 0.0, 0.0, 0.2532], ["Si", 0.25, 0.25, 0.2532], ["Si", 0.0, 0.5, 0.2532], ["Si", 0.25, 0.75, 0.2532], ["Si", 0.5, 0.0, 0.2532], ["Si", 0.75, 0.25, 0.2532], ["Si", 0.5, 0.5, 0.2532], ["Si", 0.75, 0.75, 0.2532], ["Si", 0.125, 0.375, 0.211], ["Si", 0.375, 0.125, 0.211], ["Si", 0.125, 0.875, 0.211], ["Si", 0.375, 0.625, 0.211], ["Si", 0.625, 0.375, 0.211], ["Si", 0.875, 0.125, 0.211], ["Si", 0.625, 0.875, 0.211], ["Si", 0.875, 0.625, 0.211], ["Si", 0.0, 0.25, 0.1688], ["Si", 0.25, 0.0, 0.1688], ["Si", 0.0, 0.75, 0.1688], ["Si", 0.25, 0.5, 0.1688], ["Si", 0.5, 0.25, 0.1688], ["Si", 0.75, 0.0, 0.1688], ["Si", 0.5, 0.75, 0.1688], ["Si", 0.75, 0.5, 0.1688], ["Si", 0.125, 0.125, 0.1266], ["Si", 0.375, 0.375, 0.1266], ["Si", 0.125, 0.625, 0.1266], ["Si", 0.375, 0.875, 0.1266], ["Si", 0.625, 0.125, 0.1266], ["Si", 0.875, 0.375, 0.1266], ["Si", 0.625, 0.625, 0.1266], ["Si", 0.875, 0.875, 0.1266], ["Si", 0.9997, 0.9983, 0.0826], ["Si", 0.2469, 0.2516, 0.0835], ["Si", 0.0008, 0.4986, 0.0839], ["Si", 0.2518, 0.7479, 0.0836], ["Si", 0.5023, 0.9973, 0.0863], ["Si", 0.7539, 0.2432, 0.0854], ["Si", 0.4984, 0.5009, 0.0832], ["Si", 0.7506, 0.7481, 0.0837], ["Si", 0.1174, 0.3696, 0.0394], ["Si", 0.3775, 0.122, 0.0456], ["Si", 0.1245, 0.8706, 0.0407], ["Si", 0.3766, 0.6261, 0.0387], ["Si", 0.6242, 0.3651, 0.0455], ["Si", 0.8701, 0.1176, 0.0394], ["Si", 0.6164, 0.8667, 0.0431], ["Si", 0.8762, 0.6245, 0.041], ["Si", 0.966, 0.2673, 0.9963], ["Si", 0.2722, 0.9837, 0.0042], ["Si", 0.0229, 0.7249, 0.9972], ["Si", 0.2279, 0.5164, 0.0009], ["Si", 0.5231, 0.2183, 0.0034], ["Si", 0.7207, 0.0006, 0.0001], ["Si", 0.4772, 0.7757, 0.9944], ["Si", 0.7603, 0.4764, 0.0052], ["O", 0.2117, 0.0663, 0.9682], ["O", 0.9535, 0.8591, 0.59], ["Ga", 0.6655, 0.4376, 0.8003], ["O", 0.3963, 0.5209, 0.5269], ["La", 0.9895, 0.0833, 0.7076], ["O", 0.7182, 0.3134, 0.7638], ["O", 0.6989, 0.9744, 0.623], ["Ga", 0.7069, 0.5873, 0.5798], ["O", 0.5643, 0.5733, 0.7986], ["O", 0.8809, 0.5653, 0.5688], ["La", 0.0468, 0.7436, 0.7133], ["O", 0.2207, 0.2042, 0.4645], ["O", 0.8157, 0.5232, 0.7998], ["La", 0.9182, 0.0471, 0.9154], ["La", 0.1454, 0.595, 0.8095], ["Ga", 0.0455, 0.7349, 0.8965], ["O", 0.9713, 0.7318, 0.7827], ["O", 0.7547, 0.9283, 0.9569], ["O", 0.9283, 0.8373, 0.8721], ["Ga", 0.7211, 0.6068, 0.693], ["O", 0.8872, 0.8598, 0.4372], ["Ga", 0.9641, 0.8745, 0.816], ["O", 0.3542, 0.9849, 0.8909], ["O", 0.7879, 0.5006, 0.887], ["O", 0.0263, 0.4006, 0.8158], ["O", 0.7066, 0.1238, 0.8982], ["O", 0.1528, 0.9375, 0.7007], ["La", 0.9198, 0.1473, 0.5007], ["O", 0.5614, 0.5069, 0.4628], ["O", 0.7125, 0.7347, 0.4672], ["O", 0.8821, 0.3773, 0.4377], ["O", 0.8893, 0.8763, 0.6865], ["O", 0.4829, 0.0082, 0.7451], ["O", 0.1083, 0.1004, 0.551], ["La", 0.767, 0.2141, 0.6193], ["O", 0.4755, 0.4461, 0.8933], ["O", 0.2885, 0.2523, 0.8956], ["O", 0.8214, 0.9767, 0.5235], ["O", 0.4507, 0.3365, 0.763], ["O", 0.812, 0.9299, 0.7987], ["La", 0.5038, 0.6912, 0.5024], ["O", 0.7505, 0.6308, 0.6356], ["Ga", 0.2779, 0.9229, 0.662], ["Ga", 0.2488, 0.0972, 0.9149], ["O", 0.0911, 0.3739, 0.5388], ["O", 0.943, 0.1706, 0.7708], ["O", 0.484, 0.276, 0.9584], ["Ga", 0.8516, 0.9162, 0.6337], ["O", 0.3504, 0.2125, 0.5441], ["La", 0.4225, 0.523, 0.737], ["O", 0.3972, 0.8103, 0.6727], ["Ga", 0.6694, 0.3059, 0.7085], ["O", 0.6309, 0.7615, 0.8665], ["La", 0.6801, 0.3387, 0.9141], ["La", 0.7274, 0.7329, 0.7942], ["O", 0.3785, 0.891, 0.434], ["Ga", 0.9082, 0.4847, 0.8485], ["La", 0.6189, 0.9793, 0.5485], ["La", 0.9299, 0.378, 0.7473], ["O", 0.1134, 0.9462, 0.8088], ["O", 0.2178, 0.2915, 0.6143], ["Ga", 0.9114, 0.5658, 0.6366], ["O", 0.5377, 0.7504, 0.949], ["Ga", 0.193, 0.2528, 0.56], ["O", 0.3116, 0.1314, 0.7989], ["La", 0.5642, 0.9191, 0.6877], ["O", 0.024, 0.5854, 0.8718], ["Ga", 0.0956, 0.7532, 0.5964], ["La", 0.1948, 0.5463, 0.5053], ["La", 0.1585, 0.4183, 0.6671], ["La", 0.349, 0.1838, 0.7252], ["La", 0.2933, 0.0236, 0.5008], ["O", 0.9762, 0.7599, 0.9497], ["O", 0.3744, 0.8855, 0.9855], ["O", 0.6565, 0.7336, 0.7229], ["La", 0.0922, 0.1744, 0.8234], ["O", 0.1772, 0.5698, 0.7346], ["O", 0.8916, 0.5665, 0.698], ["O", 0.4974, 0.0661, 0.4688], ["O", 0.5481, 0.057, 0.8333], ["La", 0.421, 0.3023, 0.8327], ["O", 0.8565, 0.3712, 0.9864], ["Ga", 0.3691, 0.3658, 0.9287], ["O", 0.9544, 0.4042, 0.6261], ["O", 0.724, 0.2335, 0.4718], ["O", 0.3304, 0.5112, 0.8194], ["O", 0.2776, 0.7089, 0.467], ["O", 0.6273, 0.4444, 0.5729], ["O", 0.3563, 0.3778, 0.6834], ["O", 0.9957, 0.2118, 0.9517], ["O", 0.1231, 0.0345, 0.8831], ["O", 0.184, 0.8973, 0.612], ["O", 0.1264, 0.621, 0.9881], ["O", 0.9145, 0.1636, 0.8572], ["La", 0.5324, 0.3437, 0.518], ["O", 0.0075, 0.5726, 0.466], ["Ga", 0.427, 0.9963, 0.799], ["O", 0.6795, 0.7304, 0.5511], ["La", 0.7473, 0.1347, 0.815], ["O", 0.2006, 0.753, 0.8743], ["O", 0.0593, 0.9921, 0.4694], ["O", 0.624, 0.4719, 0.7032], ["O", 0.0644, 0.6487, 0.6399], ["O", 0.9484, 0.073, 0.6308], ["La", 0.7458, 0.6982, 0.925], ["Ga", 0.2327, 0.9104, 0.8528], ["Ga", 0.9474, 0.4058, 0.5677], ["O", 0.6374, 0.324, 0.8414], ["O", 0.1061, 0.7028, 0.5441], ["O", 0.6194, 0.1095, 0.9868], ["O", 0.2777, 0.4703, 0.9568], ["O", 0.3676, 0.0679, 0.6584], ["O", 0.3782, 0.3746, 0.4382], ["O", 0.1196, 0.2624, 0.7139], ["Ga", 0.0603, 0.0067, 0.5945], ["O", 0.44, 0.8859, 0.53], ["O", 0.8618, 0.2654, 0.5571], ["La", 0.4296, 0.2431, 0.6217], ["O", 0.3665, 0.8485, 0.8193], ["La", 0.4416, 0.6476, 0.8617], ["La", 0.8849, 0.7662, 0.5164], ["La", 0.5635, 0.971, 0.9004], ["O", 0.8293, 0.2576, 0.6911], ["O", 0.6898, 0.5279, 0.9645], ["O", 0.5797, 0.2036, 0.6761], ["O", 0.5922, 0.1779, 0.5755]]}, "structure_after_r2scan": {"lattice_angstrom": [[10.88, 0.0, 0.0], [0.0, 10.88, 0.0], [0.0, 0.0, 32.233]], "sites_fractional": [["Si", 0.9924, 0.9632, 0.4237], ["Si", 0.2683, 0.2739, 0.4225], ["Si", 0.9681, 0.4954, 0.4243], ["Si", 0.2867, 0.7722, 0.4197], ["Si", 0.4778, 0.0057, 0.4229], ["Si", 0.766, 0.2788, 0.4247], ["Si", 0.488, 0.471, 0.4205], ["Si", 0.7625, 0.7753, 0.4205], ["Si", 0.1228, 0.388, 0.3841], ["Si", 0.3695, 0.134, 0.378], ["Si", 0.1299, 0.8663, 0.3794], ["Si", 0.3879, 0.6256, 0.3796], ["Si", 0.6263, 0.3692, 0.3779], ["Si", 0.8808, 0.1249, 0.3858], ["Si", 0.6242, 0.892, 0.382], ["Si", 0.8641, 0.6271, 0.3792], ["Si", 0.0037, 0.2521, 0.3406], ["Si", 0.2485, 0.0005, 0.3374], ["Si", 0.9987, 0.7459, 0.3375], ["Si", 0.251, 0.5036, 0.3388], ["Si", 0.5006, 0.248, 0.3359], ["Si", 0.7549, 0.0076, 0.339], ["Si", 0.5081, 0.7559, 0.338], ["Si", 0.7469, 0.4997, 0.3365], ["Si", 0.125, 0.125, 0.2953], ["Si", 0.375, 0.375, 0.2953], ["Si", 0.125, 0.625, 0.2953], ["Si", 0.375, 0.875, 0.2953], ["Si", 0.625, 0.125, 0.2953], ["Si", 0.875, 0.375, 0.2953], ["Si", 0.625, 0.625, 0.2953], ["Si", 0.875, 0.875, 0.2953], ["Si", 0.0, 0.0, 0.2532], ["Si", 0.25, 0.25, 0.2532], ["Si", 0.0, 0.5, 0.2532], ["Si", 0.25, 0.75, 0.2532], ["Si", 0.5, 0.0, 0.2532], ["Si", 0.75, 0.25, 0.2532], ["Si", 0.5, 0.5, 0.2532], ["Si", 0.75, 0.75, 0.2532], ["Si", 0.125, 0.375, 0.211], ["Si", 0.375, 0.125, 0.211], ["Si", 0.125, 0.875, 0.211], ["Si", 0.375, 0.625, 0.211], ["Si", 0.625, 0.375, 0.211], ["Si", 0.875, 0.125, 0.211], ["Si", 0.625, 0.875, 0.211], ["Si", 0.875, 0.625, 0.211], ["Si", 0.0, 0.25, 0.1688], ["Si", 0.25, 0.0, 0.1688], ["Si", 0.0, 0.75, 0.1688], ["Si", 0.25, 0.5, 0.1688], ["Si", 0.5, 0.25, 0.1688], ["Si", 0.75, 0.0, 0.1688], ["Si", 0.5, 0.75, 0.1688], ["Si", 0.75, 0.5, 0.1688], ["Si", 0.125, 0.125, 0.1266], ["Si", 0.375, 0.375, 0.1266], ["Si", 0.125, 0.625, 0.1266], ["Si", 0.375, 0.875, 0.1266], ["Si", 0.625, 0.125, 0.1266], ["Si", 0.875, 0.375, 0.1266], ["Si", 0.625, 0.625, 0.1266], ["Si", 0.875, 0.875, 0.1266], ["Si", 0.9991, 0.9994, 0.0827], ["Si", 0.2465, 0.2523, 0.0835], ["Si", 0.0005, 0.4993, 0.084], ["Si", 0.2519, 0.7483, 0.0833], ["Si", 0.5013, 0.999, 0.0859], ["Si", 0.7525, 0.2441, 0.0851], ["Si", 0.4981, 0.5014, 0.0832], ["Si", 0.7498, 0.7492, 0.0837], ["Si", 0.1167, 0.3708, 0.0395], ["Si", 0.3766, 0.1244, 0.0447], ["Si", 0.1243, 0.873, 0.0407], ["Si", 0.3778, 0.6268, 0.0382], ["Si", 0.6236, 0.3671, 0.0449], ["Si", 0.8698, 0.1191, 0.0393], ["Si", 0.617, 0.8686, 0.0426], ["Si", 0.876, 0.626, 0.0411], ["Si", 0.9655, 0.2691, 0.9968], ["Si", 0.2721, 0.9845, 0.0035], ["Si", 0.0239, 0.726, 0.9977], ["Si", 0.2272, 0.5176, 0.0013], ["Si", 0.5234, 0.2205, 0.0024], ["Si", 0.721, 0.0035, 0.9997], ["Si", 0.4779, 0.7779, 0.9942], ["Si", 0.7614, 0.478, 0.005], ["O", 0.2113, 0.0643, 0.9668], ["O", 0.9384, 0.8679, 0.5901], ["Ga", 0.6655, 0.4511, 0.8003], ["O", 0.3962, 0.5267, 0.5263], ["La", 0.9775, 0.1038, 0.7037], ["O", 0.7146, 0.3297, 0.7626], ["O", 0.6771, 0.9609, 0.6242], ["Ga", 0.6965, 0.5871, 0.5796], ["O", 0.5637, 0.5852, 0.798], ["O", 0.8664, 0.5743, 0.5629], ["La", 0.0452, 0.7625, 0.7126], ["O", 0.2189, 0.206, 0.4634], ["O", 0.8157, 0.5354, 0.8006], ["La", 0.9184, 0.0545, 0.9144], ["La", 0.1426, 0.6084, 0.8084], ["Ga", 0.0492, 0.7407, 0.8973], ["O", 0.9678, 0.7449, 0.7814], ["O", 0.7578, 0.9343, 0.956], ["O", 0.9322, 0.8438, 0.8729], ["Ga", 0.713, 0.6214, 0.6922], ["O", 0.8839, 0.86, 0.4359], ["Ga", 0.9632, 0.8831, 0.8168], ["O", 0.355, 0.9917, 0.8907], ["O", 0.7901, 0.509, 0.8872], ["O", 0.0266, 0.4121, 0.8146], ["O", 0.7052, 0.1326, 0.8969], ["O", 0.1438, 0.9624, 0.6996], ["La", 0.9032, 0.1444, 0.4994], ["O", 0.5603, 0.5056, 0.4628], ["O", 0.7077, 0.7337, 0.4651], ["O", 0.8776, 0.3779, 0.4367], ["O", 0.8853, 0.8919, 0.6864], ["O", 0.4765, 0.0225, 0.7434], ["O", 0.0967, 0.1092, 0.5498], ["La", 0.7557, 0.2485, 0.6157], ["O", 0.472, 0.4562, 0.8924], ["O", 0.2919, 0.2582, 0.8943], ["O", 0.8057, 0.9754, 0.5228], ["O", 0.4476, 0.3449, 0.7613], ["O", 0.8094, 0.941, 0.8024], ["La", 0.4974, 0.6972, 0.499], ["O", 0.7444, 0.6414, 0.6343], ["Ga", 0.2642, 0.9373, 0.6601], ["Ga", 0.249, 0.105, 0.9143], ["O", 0.0942, 0.3903, 0.5418], ["O", 0.9361, 0.1817, 0.7691], ["O", 0.4856, 0.2792, 0.9571], ["Ga", 0.8363, 0.9262, 0.634], ["O", 0.3423, 0.2222, 0.544], ["La", 0.4138, 0.5342, 0.7372], ["O", 0.372, 0.8145, 0.672], ["Ga", 0.6623, 0.3234, 0.7077], ["O", 0.6309, 0.7703, 0.8653], ["La", 0.68, 0.3472, 0.9135], ["La", 0.7251, 0.7453, 0.7936], ["O", 0.375, 0.8925, 0.4328], ["Ga", 0.91, 0.494, 0.8488], ["La", 0.6062, 0.9767, 0.5511], ["La", 0.9278, 0.3933, 0.7468], ["O", 0.1129, 0.9525, 0.8082], ["O", 0.2076, 0.2875, 0.616], ["Ga", 0.9039, 0.578, 0.6382], ["O", 0.5386, 0.7537, 0.9485], ["Ga", 0.1842, 0.2578, 0.5607], ["O", 0.3057, 0.1447, 0.7969], ["La", 0.5443, 0.9196, 0.6857], ["O", 0.027, 0.5932, 0.8716], ["Ga", 0.0827, 0.7669, 0.5957], ["La", 0.19, 0.5576, 0.506], ["La", 0.154, 0.4322, 0.6651], ["La", 0.3433, 0.1957, 0.7232], ["La", 0.2838, 0.0277, 0.4995], ["O", 0.9767, 0.7623, 0.9501], ["O", 0.3735, 0.8855, 0.985], ["O", 0.6467, 0.747, 0.7221], ["La", 0.089, 0.1832, 0.8217], ["O", 0.1693, 0.5843, 0.7332], ["O", 0.8832, 0.5812, 0.6983], ["O", 0.4913, 0.0667, 0.4686], ["O", 0.5418, 0.0767, 0.8315], ["La", 0.4194, 0.3119, 0.8315], ["O", 0.8557, 0.3721, 0.9854], ["Ga", 0.3702, 0.3717, 0.9282], ["O", 0.9443, 0.4203, 0.6233], ["O", 0.7142, 0.2376, 0.4698], ["O", 0.3293, 0.5254, 0.8157], ["O", 0.2719, 0.7134, 0.4656], ["O", 0.6279, 0.4351, 0.579], ["O", 0.3484, 0.3939, 0.6822], ["O", 0.9984, 0.2126, 0.9523], ["O", 0.1239, 0.0447, 0.8816], ["O", 0.1683, 0.9124, 0.6109], ["O", 0.1279, 0.6236, 0.9876], ["O", 0.9132, 0.179, 0.857], ["La", 0.5256, 0.3451, 0.5165], ["O", 0.0042, 0.5695, 0.4661], ["Ga", 0.4228, 0.011, 0.7974], ["O", 0.6614, 0.7264, 0.5498], ["La", 0.746, 0.1483, 0.8147], ["O", 0.2026, 0.7612, 0.8735], ["O", 0.0514, 0.9971, 0.4686], ["O", 0.6154, 0.4884, 0.7025], ["O", 0.0554, 0.6619, 0.6394], ["O", 0.9244, 0.0859, 0.6273], ["La", 0.7469, 0.7044, 0.9257], ["Ga", 0.2329, 0.9196, 0.8523], ["Ga", 0.9418, 0.4209, 0.5644], ["O", 0.636, 0.3365, 0.8408], ["O", 0.0944, 0.7138, 0.5437], ["O", 0.6183, 0.1108, 0.9859], ["O", 0.2734, 0.4687, 0.957], ["O", 0.3658, 0.0737, 0.657], ["O", 0.3773, 0.3753, 0.4377], ["O", 0.1098, 0.2812, 0.7127], ["Ga", 0.0408, 0.0184, 0.5929], ["O", 0.4274, 0.8895, 0.5297], ["O", 0.8591, 0.2794, 0.5533], ["La", 0.4238, 0.2529, 0.6201], ["O", 0.3669, 0.8621, 0.818], ["La", 0.4422, 0.6573, 0.8612], ["La", 0.8725, 0.7647, 0.5156], ["La", 0.5642, 0.9786, 0.8982], ["O", 0.8213, 0.2776, 0.6888], ["O", 0.6912, 0.5317, 0.9644], ["O", 0.5707, 0.2257, 0.6743], ["O", 0.5855, 0.1819, 0.5741]]}, "definitions": "The barrier for holes is the channel's valence edge less the insulator's, and that for electrons is the insulator's conduction edge less the channel's. By our own rule, the glass's valence edge passes over one filled level for every 20 anions, which in oxides usually puts it 0.2 to 0.7 eV under the highest, and with nitrogen can put it further. Its conduction edge passes over up to as many empty levels that are spread over fewer than ten atoms.", "run_times": ["r²SCAN and HSE06 on the channel's crystal in our DFT code (8 atoms): 26 s on 16 vCPUs (Intel Xeon).", "melt, quench and vibrations of the glass with PET-MAD, 6 runs (100 atoms): 925 to 2,149 s each on 4 vCPUs (AMD EPYC, Intel Xeon).", "r²SCAN relaxation of the glass in our DFT code, 6 runs (100 atoms): 144 to 600 s each on 16 vCPUs (AMD EPYC).", "levels of the glass in our DFT code, once with HSE06 and twice with dielectric-dependent PBE0, 6 runs (100 atoms): 343 to 1,923 s each on 16 vCPUs (AMD EPYC, Intel Xeon).", "melt and quench of the insulator on the channel with PET-MAD, 10 runs (214 atoms): 985 to 3,556 s each on 16 vCPUs (AMD EPYC).", "r²SCAN relaxation of the stack in our DFT code, 10 runs (214 atoms): 149 to 768 s each on 16 vCPUs (AMD EPYC, Intel Xeon)."]}